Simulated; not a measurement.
{"formula": "SrMoO4", "space_group": "I4_1/a", "property": "a calculation that gave no result", "of": {"calculation": "a search for hops in a learned potential", "settings": {"ion": "O", "by": "vacancy"}}, "method": {"name": "a search for hops in a learned potential, for the crystal as relaxed in r²SCAN", "program": "UPET 0.3.1, and the DFT code"}, "notes": ["The remaining notes are on the crystal's structure and ground state.", "In a wide-gap oxide of Ti, V, Nb, Ta, Mo or W, the gap in r²SCAN is typically 0 to 15% below the measured edge of absorption, by our tests."], "caution": "The crystal's structure or ground state is in some doubt; see the notes after the results.", "structure": {"origin_choice": 2, "cell": {"a": 5.411, "c": 11.984}, "sites": [["Sr", "4a", 0, 0.25, 0.125], ["Mo", "4b", 0, 0.25, 0.625], ["O", "16f", 0.1379, 0.0137, 0.7065]], "relaxed_in": "r²SCAN", "starting_structure": "a measured one from the Crystallography Open Database"}, "ground_state": {"method": "r²SCAN", "program": "dft", "energy_above_hull_meV_per_atom": 0, "magnetic_order": "none"}, "notes_on_the_results": {"notes": ["No barrier is given for O by vacancies, since in the learned potential PET-MAD the defect relaxes in ways that differ by 0.49 eV on like sites. So DFT had no sound path to calculate. The search ran in the learned potential PET-MAD, in a supercell of 96 atoms that repeats every 10.8 Å, with the crystal's lattice held. The vacancy and its saddles were then relaxed again in a cell of 192 atoms (14.2 Å), whose energies are given. The potential has no notion of charge. The vacancy is on a single site (1 atom of Mo has moved 1.0 Å). Energies are counted from the vacancy's lowest form. The lowest hops are one of 2.86 Å, with its saddle at 0.69 eV; one of 3.02 Å, at 0.73 eV; one of 2.90 Å in the bc plane, at 1.05 eV; one of 3.12 Å along ⟨112⟩, at 1.08 eV; one of 3.22 Å along ⟨120⟩, at 1.44 eV. Of 8 candidate hops, 6 were followed to a saddle. As the potential relaxes them, without DFT, the hops that it followed to a saddle cross the crystal in all three directions at 0.73 eV, which fails a check and may be far off. That figure doesn't count as a value. Every barrier, place, length and energy here, but the perfect crystal's, comes from structures that the learned potential relaxed and DFT didn't. Within one search, any second potential only recalculates the energies, with no atom moved, and its figures aren't given here.", "The remaining notes are on the crystal's structure and ground state.", "Learned potentials relaxed some other structures of this formula and put them higher, and DFT didn't calculate them, so one may still be lower."]}, "run_times": {"this_calculation": ["The learned potential PET-MAD, relaxations and nudged elastic bands for a vacancy's hops (95 atoms, at least 6 paths, minima and saddles relaxed again with 191 atoms): 12 min on 16 vCPUs (Intel Xeon)."]}}